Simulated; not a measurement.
{"fragment": "SiFI3", "formula": "SiFI3", "face": "Mo₅Si₃(110)", "about": "Part of a network of reactions for the thermal atomic layer deposition of Mo5Si3 on itself. The slab was cut from the crystal at rev-vdW-DF2's lattice (a = 9.661, c = 4.905 Å), and is 6.8 Å thick, with its lowest 39% of atoms held and Si outermost. In rev-vdW-DF2 it had the lowest surface energy of 18 endings of 3 low-index faces that aren't polar, each in its smallest cell, at chemical potentials midway between those of the film's equilibria with its two neighbouring solids. In rev-vdW-DF2's tests of this slab with Cl, CO and an adatom, a finer k-mesh than the energies' moved an energy of adsorption by up to 0.01 eV (0.7%), a wider cell (where the site was the same) by 0.010 eV (0.5%), and more held layers by 0.11 eV (5.8%), where the percentages are of those energies' mean size.", "method": "Plane-wave PAW DFT. rev-vdW-DF2 made the structures and vibrations, from starts that learned potentials proposed, and r²SCAN+rVV10, optB88-vdW and RPBE are single points on those structures. optB88-vdW is close kin to rev-vdW-DF2, so their agreement shows little, and RPBE has no dispersion, so it binds large fragments too weakly. A star marks what is adsorbed. Each fragment is alone in its cell on a clean face, where a film that grows is crowded and rough. Energies are electronic, with no zero-point energy unless they say so. The slab is Mo30Si24, with its lowest 21 atoms held, in a cell of 1.01 nm² by 25 Å, with a dipole correction. Its k-mesh is 2×2 shifted for structures and 3×3 for energies, which are extrapolated from a Gaussian smearing of 0.2 eV. Each energy had a search for lower electronic states. rev-vdW-DF2's also tested for a magnet, and the other methods have spin only where it found one. Free molecules and solids were relaxed in rev-vdW-DF2 too, in cells and meshes of their own, and each method has one cutoff for them and the slab. Atoms count as bonded within 1.22 times the sum of their covalent radii plus 0.1 Å, and hollows of different stacking aren't told apart. Wavenumbers are with the slab held still, so by the reduced mass the stretch of a bond to one of its atoms is too low, by up to about half where that atom is much the lighter.", "search": "The learned potential PET-MAD relaxed 112 starts, which were made by bringing the free molecule down onto the face, so a form that lies behind a barrier isn't among them. It then tried 96 changes to the lowest. Another learned potential relaxed 144 more starts. DFT relaxed 5 of the proposed structures.", "known_errors": ["Against 9 binding energies of H, O and small molecules on Ru, Rh and Ir, derived from measurements, the mean absolute error was 0.33 eV (29% of the mean size) in rev-vdW-DF2, 0.49 (43%) in r²SCAN+rVV10, 0.33 (29%) in optB88-vdW and 0.29 (25%) in RPBE. In rev-vdW-DF2, all of them were too strong. RPBE's error is mostly that of NH₃ and two alkanes, which it binds too weakly or not at all. In rev-vdW-DF2, 7 differences between them of over 0.2 eV (0.61 on average) were 25% off, and 100% had the right sign. So rev-vdW-DF2 missed our pass mark (0.2 eV and 25%, with differences under 50% off and 85% right in sign). Trends between faces are barely tested. No measured case had a halogen, a precursor or a large ligand, or was on Mo or a compound.", "A random 75 early fragments were searched again, about three times as hard and from another seed. In rev-vdW-DF2 that found a state over 0.1 eV lower (3% of a mean formation energy) in 6 of them, by at most 0.8 eV. The larger ones among them had had about 50 to 65 starts on PET-MAD, where later ones have 112."], "first_starts_that_became_something_else_on_PET-MAD": {"SiFI2* + I*": 3}, "adsorption_energy_eV": {"reaction": "SiFI3(g) → SiFI3*", "rev-vdW-DF2": -0.81, "r²SCAN+rVV10": -0.77, "optB88-vdW": -0.87, "RPBE": 0.42, "range": "1.29 eV, 180% of their mean size (0.10 eV without RPBE)", "signs": "differ, but only by RPBE's"}, "formation_energy_eV": {"reaction": "HF(g) + SiH4(g) + 3 HI(g) → SiFI3* + 4 H2(g)", "rev-vdW-DF2": -3.97, "r²SCAN+rVV10": -4.1, "optB88-vdW": -4.14, "RPBE": -2.39, "range": "1.75 eV, 48% of their mean size (0.17 eV without RPBE)", "signs": "agree"}, "desorption": {"about": "Whole, by detailed balance with an ideal gas, assuming that every collision sticks with no barrier, on 15 sites a nm². It may react sooner. The adsorbate's atoms vibrate harmonically on a rigid slab, with imaginary modes and those under 50 cm⁻¹ raised to that, which understates the entropy of what is loosely bound.", "°C": [200, 300, 400], "rev-vdW-DF2_zero_point_change_on_adsorbing_eV": 0.0, "free_energy_of_adsorption_at_10_Pa_eV": {"rev-vdW-DF2": [0.53, 0.79, 1.05], "r²SCAN+rVV10": [0.56, 0.83, 1.09], "optB88-vdW": [0.47, 0.73, 0.99]}, "log10_rate_constant_per_s": {"rev-vdW-DF2": [9.2, 10.5, 11.4], "r²SCAN+rVV10": [9.6, 10.8, 11.6], "optB88-vdW": [8.5, 10.0, 10.9], "range": [1.1, 0.8, 0.7]}, "unbound_at_this_structure_or_too_weakly_bound_for_a_rate_in": ["RPBE"]}, "in_rev-vdW-DF2": {"bonded": "I to 2 Mo", "bonds_to_the_slab_Å": {"I3–Mo(s)": [2.83, 2.87]}, "own_bonds_Å": {"F1–Si2": 1.61, "Si2–I3": 2.67, "Si2–I4": 2.46, "Si2–I5": 2.46}, "bader_charge_e": -0.1, "bader_charges_e": {"F1": -0.85, "Si2": 1.75, "I3": -0.24, "I4": -0.37, "I5": -0.39}, "work_function_eV": {"clean": 4.92, "with_it": 4.59}, "d_band_centre_of_the_bonded_atoms_when_clean_eV": -0.32, "largest_move_of_a_slab_atom_Å": 0.14, "wavenumbers_cm-1": "9 15 19 27 34 63 77 87 96 118 157 177 332 398 833", "poses_and_their_eV_above_it_on_the_structures_mesh": [["I to 2 Mo", 0.0], ["I to 2 Mo", 0.07]], "structure_Å": "F1 0.00 0.00 4.66; Si2 -0.30 -0.95 3.40; I3 -1.31 0.70 1.56; I4 1.76 -1.98 2.55; I5 -2.07 -2.55 4.02; Mo(s) 0.01 1.39 -0.90; Mo(s) -1.86 -0.62 -0.88"}, "run_times": ["a search for a fragment's poses with the learned potential PET-MAD (59 atoms): 495 s on 16 vCPUs (AMD EPYC).", "relaxations with a learned potential, and not DFT (59 atoms): 14 s on one shared H100.", "rev-vdW-DF2 relaxation of a slab, 6 runs (54 to 59 atoms): 20 to 313 s each on 16 vCPUs (AMD EPYC, Intel Xeon).", "rev-vdW-DF2 single point on a slab, with a search for lower electronic states, 3 runs (54 to 59 atoms): 17 to 144 s each on 16 vCPUs (AMD EPYC, Intel Xeon).", "r²SCAN+rVV10 single point on a slab, with a search for lower electronic states, 2 runs (54 to 59 atoms): 51 to 111 s each on 16 vCPUs (AMD EPYC).", "optB88-vdW single point on a slab, with a search for lower electronic states, 2 runs (54 to 59 atoms): 41 to 88 s each on 16 vCPUs (Intel Xeon).", "RPBE single point on a slab, with a search for lower electronic states, 2 runs (54 to 59 atoms): 28 to 41 s each on 16 vCPUs (AMD EPYC, Intel Xeon).", "rev-vdW-DF2 force constants of an adsorbate by finite differences in the DFT code (59 atoms): 756 s on 16 vCPUs (Intel Xeon)."]}